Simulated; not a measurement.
{"formula": "Sr3SbP", "space_group": "Pnma", "property": "relaxed structure and formation energy", "method": {"name": "r²SCAN+rVV10", "program": "dft", "known_error": "On compounds with a large volume per atom in our tests, it missed measured formation enthalpies by 0.06 eV per atom and volumes by 1.7% on average. Its competing phases and elements may have used one too. Put on one zero, their energies agreed within 0.13 meV per atom in nine of ten, but about one magnetic run in fifty ended in another state."}, "notes": ["A learned potential took the relaxation's first steps, and DFT finished it. No distortion of lower symmetry was looked for, except any that an order of spins or orbitals brings, so the crystal may be unstable against one.", "The values with spin–orbit coupling rest on a further run, with no atom moved. All the others leave it out.", "The hull is built from a list of measured and predicted phases of these elements, in the same method. Most of those were relaxed by a learned potential and then loosely by DFT, which in a few left the potential's cell as it was.", "A label such as Sr1 counts that element's sites, in the structure's order.", "The gap in r²SCAN+rVV10 is typically 20 to 30% too narrow, by our tests."], "structure": {"cell": {"a": 8.293, "b": 11.159, "c": 7.808}, "sites": [["Sr", "4c", 0.0502, 0.25, 0.117], ["Sr", "8d", 0.1942, 0.0588, 0.6906], ["Sb", "4c", 0.428, 0.25, 0.9783], ["P", "4a", 0, 0, 0]], "relaxed_in": "r²SCAN+rVV10", "before_relaxation": {"source": "a guess, made by putting other elements into another crystal's structure, and relaxing or resizing it with learned potentials", "space_group": "Pnma", "cell": {"a": 8.278, "b": 11.245, "c": 7.89}, "sites": [["Sr", "4c", 0.048, 0.25, 0.1151], ["Sr", "8d", 0.1941, 0.0589, 0.6925], ["Sb", "4c", 0.4312, 0.25, 0.9804], ["P", "4a", 0, 0, 0]]}}, "values": {"formation_energy_eV_per_atom": -1.277, "energy_above_hull_meV_per_atom": 0, "cohesive_energy_eV_per_atom": 3.71, "band_gap_eV": 1.43, "gap_is_direct": true, "least_direct_gap_eV": 1.43, "density_g_per_cm3": 3.82, "volume_Å3_per_atom": 36.13, "magnetic_order": "none", "formation_energy_with_spin_orbit_eV_per_atom": -1.278, "band_gap_with_spin_orbit_eV": 1.38, "least_direct_gap_with_spin_orbit_eV": 1.38, "dimensions_of_bonding": 3, "is_polar": false, "nearest_neighbours_Å": {"Sr–P": 2.96, "Sr–Sb": 3.31}, "neighbours": {"Sr1": "2 P at 2.96 Å (140° apart) and 2 Sb at 3.31 and 3.32 Å [SrP₂Sb₂, with angles of 92, 105, 127 and 140°]", "Sr2": "2 P at 2.98 and 3.01 Å (144° apart) and 3 Sb (1 at 3.34, 1 at 3.65 and 1 at 3.96 Å)", "Sb": "8 Sr at 3.31 to 3.96 Å", "P": "6 Sr (2 at 2.96, 2 at 2.98 and 2 at 3.01 Å) [PSr₆ octahedron, angles 86 to 94°]"}, "lowest_mixture_of_other_formulas": [{"formula": "Sr6SbP3", "space_group": "P2_1/m", "share_of_atoms": 0.667, "formation_energy_eV_per_atom": -1.272, "structure_is_by_analogy": true}, {"formula": "Sr3Sb2", "space_group": "Pnma", "share_of_atoms": 0.333, "formation_energy_eV_per_atom": -1.257, "structure_is_by_analogy": true}], "energy_above_that_mixture_meV_per_atom": -10}, "notes_on_the_results": {"notes": ["The formation energy is relative to fcc Sr (ferromagnetic in r²SCAN+rVV10, unlike the real metal; the moments lower it by about 8 meV per atom), rhombohedral Sb and black P (measured enthalpies usually start from red P or else from white P, which lies higher).", "Learned potentials relaxed some other structures of this formula and put them higher, and DFT didn't calculate them, so one may still be lower. The nearest are in space groups P2_1/c and Pm-3m, and are estimated to lie about 45 and 165 meV per atom higher.", "The relaxed crystal is itself among the listed phases, one built by analogy with a form of Ca₃SbP.", "No moments survive from a start with parallel spins.", "The band gap is direct, at Γ."]}, "run_times": {"relaxation_and_ground_state": ["The learned potential PET-MAD, first guess at the structure, which DFT may not use (20 atoms): 9 s on 4 vCPUs (Intel Xeon).", "r²SCAN+rVV10 single point (20 atoms, 18 k-points, spin-polarised): 12 s on 16 vCPUs (AMD EPYC).", "r²SCAN+rVV10 single point (20 atoms, 8 k-points): 16 s on 4 vCPUs (AMD EPYC).", "r²SCAN+rVV10 relaxation, 2 runs (20 atoms): 11 s (18 k-points, 5 steps) and 13 s (72 k-points, 2 steps) on 16 vCPUs (AMD EPYC).", "r²SCAN+rVV10 single point with band energies (20 atoms, 18 k-points, bands at 44 k-points): 21 s on 16 vCPUs (AMD EPYC).", "r²SCAN+rVV10 single point with band energies (20 atoms, 18 k-points, bands at 4 k-points): 25 s on 4 vCPUs (AMD EPYC).", "r²SCAN+rVV10+SOC single point with band energies (20 atoms, 8 k-points, bands at 11 k-points): 23 s on 16 vCPUs (AMD EPYC).", "Together these used 25 vCPU-minutes."]}}